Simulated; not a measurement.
{"formula": "PtCuIn4", "space_group": "P4/mmm", "property": "surface energy and work function", "of": {"face": "(1 0 1)", "termination": "2 In, with PtCu at 0.92 Å beneath it as cut"}, "method": {"name": "r²SCAN on a slab", "program": "dft", "known_error": "In our r²SCAN tests, work functions were 0.2 eV too low on average and up to 0.7 (37 faces of 16 crystals), and five elements' mean surface energies within 21% of measurement; compounds' are untested."}, "notes": ["The surface stress is rough: in our test on one face of a metal, it went from 0.8 to 1.9 N/m with the mesh and the thickness.", "The cut breaks 17.2 In–In (3.12 to 3.23 Å), 5.7 Cu–In (2.74 Å) and 5.7 Pt–In (2.77 Å) bonds per nm², for the two new faces together.", "The slab is bare and stoichiometric. A learned potential (PET-OMat) chose its cut and starting positions, from which r²SCAN relaxed it. A reconstruction may have been missed, and no other thickness was tried.", "The values leave out spin–orbit coupling."], "values": {"surface_energy_J_per_m2": 0.84, "work_function_eV": 4.13, "tensile_surface_stress_averaged_over_directions_N_per_m": 0.4, "outer_atoms_move_out_from_slab_middle_A": {"In": -0.04}}, "structure": {"cell": {"a": 4.495, "c": 6.35}, "sites": [["Pt", "1a", 0, 0, 0], ["Cu", "1d", 0.5, 0.5, 0.5], ["In", "4i", 0, 0.5, 0.2545]], "relaxed_in": "r²SCAN", "starting_structure": "a calculated one from the Alexandria database", "slab": {"atoms": 24, "thickness_A": 14.7, "surface_cell": {"a": 4.49, "b": 7.78, "gamma": 90.0}}}, "ground_state": {"method": "r²SCAN", "program": "dft", "energy_above_hull_meV_per_atom": 0, "magnetic_order": "none"}, "run_times": {"this_property": ["The learned potential PET-OMat, first guess at the structure, which DFT may not use (6 atoms): 7 s on 4 vCPUs (Intel Xeon).", "The learned potential PET-OMat, screening and relaxations of candidate slabs, 3 runs (at most 112 atoms): from 38 s (1 face) to 4.2 min (13 faces) on 16 vCPUs, summing to 5.4 min.", "r²SCAN relaxation in a fixed cell, 5 runs (cell with vacuum): from 21 s (24 atoms, 36 k-points, 3 steps) to 53 s (36 atoms, 27 k-points, 4 steps) on 16 vCPUs, summing to 2.7 min.", "r²SCAN single point, 7 runs: from 12 s (12 atoms, 891 k-points) to 43 s (36 atoms, 65 k-points, cell with vacuum) on 16 vCPUs (AMD EPYC), summing to 3.4 min.", "r²SCAN single point, 2 runs (6 atoms): 19 s (1,755 k-points) and 40 s (1,638 k-points) on 4 vCPUs (AMD EPYC).", "Together these used 3.1 vCPU-hours.", "These runs were for 5 cuts of its faces together."]}}